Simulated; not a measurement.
{"formula": "LaTiO2N", "space_group": "Imma", "property": "effective masses", "method": {"name": "r²SCAN without spin–orbit coupling or phonons, as the bare bands' conductivity masses, averaged over each edge's carriers at 300 K", "program": "The DFT code and BoltzTraP2 26.3.1", "known_error": "In our tests against HSE06 with spin–orbit coupling, r²SCAN's mean masses were 8% off for the electrons of 12 semiconductors and 13% off for the holes of nine, which were mostly too light."}, "notes": ["A carrier's mass is the harmonic mean over directions.", "The distance to the next band is the least at one k-point, among the states within 0.1 eV of the edge.", "The remaining notes are on the crystal's structure and ground state.", "The gap in r²SCAN is typically 20 to 30% too narrow, by our tests."], "values": {"electron_mass_mₑ": 0.93, "electron_masses_by_direction_mₑ": {"along a": 0.56, "along c": 0.74, "along b": 10}, "electron_density_of_states_mass_mₑ": 2.7, "effective_density_of_conduction_states_at_300_K_per_cm3": 1.1e+20, "conduction_bottom_at": "Γ", "distance_to_the_next_conduction_band_eV": 0.0, "hole_mass_mₑ": 1.1, "hole_masses_by_direction_mₑ": {"along b": 0.49, "along c": 2.9, "along a": 3.2}, "hole_density_of_states_mass_mₑ": 1.9, "effective_density_of_valence_states_at_300_K_per_cm3": 6.4e+19, "valence_top_at": "Γ", "distance_to_the_next_valence_band_eV": 0.06}, "structure": {"cell": {"a": 5.519, "b": 7.952, "c": 5.571}, "sites": [["La", "4e", 0, 0.25, 0.4988], ["Ti", "4a", 0, 0, 0], ["O", "8g", 0.25, 0.0335, 0.25], ["N", "4e", 0, 0.25, 0.9359]], "relaxed_in": "r²SCAN", "starting_structure": "a calculated one from the Materials Project"}, "ground_state": {"method": "r²SCAN", "program": "dft", "energy_above_hull_meV_per_atom": 51, "magnetic_order": "none"}, "notes_on_the_results": {"notes": ["The remaining notes are on the crystal's structure and ground state.", "The crystal lies 51 meV per atom above another structure of this formula, one from the Materials Project in space group I2_12_12_1."]}, "run_times": {"this_property": ["r²SCAN single point with band energies, 2 runs (10 atoms, 72 k-points): 10 s (bands at 77 k-points) and 11 s (bands at 156 k-points) on 4 vCPUs (AMD EPYC).", "r²SCAN single point with band energies, 4 runs (10 atoms, 72 k-points): from 7 s (bands at 285 k-points) to 8 s (bands at 320 k-points) on 16 vCPUs (AMD EPYC), summing to 30 s.", "BoltzTraP2, band interpolation and Boltzmann transport (10 atoms, 6 bands, 737 irreducible k-points): 43 s on 4 vCPUs (AMD EPYC).", "Together these used 12 vCPU-minutes."]}}